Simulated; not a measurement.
{"formula": "NbRuSb", "space_group": "F-43m", "property": "lattice thermal conductivity", "of": {"temperature_K": 600}, "method": {"name": "the phonons' Boltzmann equation with three-phonon, four-phonon and isotope scattering, and wave-like tunnelling between branches, on forces from r²SCAN", "program": "The DFT code, phono3py 4.13 and FourPhonon 1.3, with our own scripts for the force constants", "known_error": "In our test of r²SCAN near 300 K on 44 crystals that are bonded in three dimensions, it lay typically 13% above single crystals' measured values and 50% above polycrystals', and one in ten was off by a factor of 2."}, "notes": ["The crystal is taken as perfectly ordered, and any mixing of its elements on one kind of site, as in a solid solution, would usually lower the conductivity, and greatly if their masses differ widely.", "The conductivity is a mean over directions, for the perfect lattice as it is at 0 K, whether or not that survives to this temperature.", "The force constants were fitted to the forces in 78 randomly displaced supercells, with Born charges found by perturbation theory with r²SCAN.", "The strongest bonds set the cubic forces' share, which says little of a loosely held atom.", "The carriers' medians are weighted by the heat that each mode carries, and that of the free path needn't be the product of the other two. These medians follow whichever modes still carry the heat, so more scattering can raise them.", "Branches are counted from the lowest at each wavevector.", "The phonons' mesh has 4,913 wavevectors, and a listed mode's share of the heat is that of all its equivalent wavevectors together. The modes nearest Γ also stand for the longer waves that the mesh misses, so their shares, and those of the lowest frequencies, depend on the mesh.", "Tunnelling between branches is in the conductivity, and is left out of the shares of the heat and of the medians.", "The grains' walls are taken to scatter every phonon.", "Wavevectors q are in the reciprocal axes of the conventional cell.", "The values leave out spin–orbit coupling."], "caution": "The crystal's structure or ground state is in some doubt; see the notes after the results.", "values": {"conductivity_W_per_m_K": 11, "isotopically_pure_conductivity_W_per_m_K": 11, "conductivity_in_100_nm_grains_W_per_m_K": 7.7, "frequency_below_which_heat_is_carried_in_100_nm_grains_cm-1": {"50%": 104, "90%": 196}, "percent_of_heat_by_the_lowest_three_branches_in_100_nm_grains": 79, "lattice_thermal_diffusivity_mm2_per_s": 5.4, "isochoric_heat_capacity_MJ_per_m3_K": 2.09, "heat_carriers": {"median_free_path_nm": 31, "median_speed_km_per_s": 2.8, "median_lifetime_ps": 8.4, "percent_of_heat_capacity_that_carries_half_the_heat": 3.2}, "frequency_below_which_heat_is_carried_cm-1": {"50%": 86, "90%": 184}, "percent_of_heat_by_frequency_cm-1": {"0 to 25": 7, "25 to 50": 20, "50 to 75": 16, "75 to 100": 16, "100 to 125": 15, "125 to 150": 10, "150 to 175": 4, "175 to 200": 6, "200 to 225": 2, "over 225": 4}, "percent_of_heat_by_branch": {"1": 22, "2": 28, "3": 35, "4": 5, "5": 3, "6": 3, "7 to 9": 4}, "modes_that_carry_the_most_heat": [{"branch": 3, "at": "q = (1/17, 1/17, 1/17)", "equivalent_wavevectors": 8, "frequency_cm-1": 31, "speed_km_per_s": 5.5, "lifetime_ps": 82, "percent_of_heat": 4.7}, {"branch": 3, "at": "q = (3/17, 1/17, 1/17)", "equivalent_wavevectors": 24, "frequency_cm-1": 58, "speed_km_per_s": 5.4, "lifetime_ps": 24, "percent_of_heat": 2.7}, {"branch": 3, "at": "q = (2/17, 0, 0)", "equivalent_wavevectors": 6, "frequency_cm-1": 36, "speed_km_per_s": 5.5, "lifetime_ps": 57, "percent_of_heat": 2.3}, {"branch": 1, "at": "q = (1/17, 1/17, 1/17)", "equivalent_wavevectors": 8, "frequency_cm-1": 16, "speed_km_per_s": 2.9, "lifetime_ps": 130, "percent_of_heat": 2.0}, {"branch": 2, "at": "q = (1/17, 1/17, 1/17)", "equivalent_wavevectors": 8, "frequency_cm-1": 16, "speed_km_per_s": 2.9, "lifetime_ps": 130, "percent_of_heat": 2.0}, {"branch": 3, "at": "q = (2/17, 2/17, 0)", "equivalent_wavevectors": 12, "frequency_cm-1": 50, "speed_km_per_s": 5.4, "lifetime_ps": 27, "percent_of_heat": 1.7}, {"branch": 1, "at": "q = (2/17, 0, 0)", "equivalent_wavevectors": 6, "frequency_cm-1": 18, "speed_km_per_s": 2.8, "lifetime_ps": 130, "percent_of_heat": 1.3}, {"branch": 2, "at": "q = (2/17, 0, 0)", "equivalent_wavevectors": 6, "frequency_cm-1": 18, "speed_km_per_s": 2.8, "lifetime_ps": 130, "percent_of_heat": 1.3}], "heat_capacity_weighted_anharmonic_linewidth_percent_of_frequency": 0.75, "cubic_forces_at_classical_thermal_displacements_percent_of_harmonic": 17, "four_phonon_percent_of_heat_carrying_phonons_scattering": 7, "tunnelling_percent_of_conductivity": 1}, "structure": {"cell": {"a": 6.162}, "sites": [["Nb", "4a", 0, 0, 0], ["Ru", "4c", 0.25, 0.25, 0.25], ["Sb", "4b", 0.5, 0.5, 0.5]], "relaxed_in": "r²SCAN", "starting_structure": "a calculated one from the Materials Project"}, "ground_state": {"method": "r²SCAN", "program": "dft", "energy_above_hull_meV_per_atom": 0, "magnetic_order": "none"}, "notes_on_the_results": {"notes": ["The conductivity would be 9% higher without four-phonon scattering, and 2% lower in the relaxation-time approximation.", "Our own correction for the longest sound waves, which phono3py's mesh samples poorly, gives 7% of the conductivity.", "By the fitted force constants, the lowest optical mode at Γ is 188 cm⁻¹, with 58% of its kinetic energy on Nb and 42% on Sb; and the lowest mode of the waves that double the cell, at X, is 107 cm⁻¹, moving the atoms mostly across the wavevector, with 58% of its kinetic energy on Sb, 28% on Ru and 15% on Nb.", "A separate calculation of its harmonic spectrum, by frozen waves, found no imaginary mode at its own wavevectors.", "The remaining notes are on the crystal's structure and ground state.", "Without spin–orbit coupling, a narrow gap in r²SCAN of a compound of Sb, Te, Hg or Tl can be too wide as well as too narrow."]}, "run_times": {"this_property": ["Drawing of randomly displaced supercells: 1 s on 4 vCPUs (AMD EPYC).", "r²SCAN single point, 76 runs: from 17 s (18 atoms, 18 k-points) to 45 s (30 atoms, 16 k-points) on 4 vCPUs (AMD EPYC), summing to 34 min.", "r²SCAN single point, 6 runs (30 atoms): from 12 s (18 k-points) to 29 s (36 k-points) on 16 vCPUs (AMD EPYC), summing to 1.9 min.", "r²SCAN DFPT permittivity and Born charges with their ground state (3 atoms, 6×6×6 k-mesh, further k-points of its own for the field's response): 10 s on 4 vCPUs (AMD EPYC).", "phono3py and FourPhonon, phonon Boltzmann transport with three-phonon scattering and randomly sampled four-phonon processes, after a fit of force constants to given forces (3 atoms, 4,913 three-phonon q-points): 81 s on 16 vCPUs (AMD EPYC).", "Together these used 3.2 vCPU-hours."]}}